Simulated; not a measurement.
{"formula": "Mn4CrTe8", "space_group": "C2/m", "property": "magnetic ground state among collinear orders", "method": {"name": "r²SCAN+rVV10", "program": "dft", "known_error": "On metals of V to Ni other than oxides and halides in our tests, it told rightly whether a magnet has a net moment or is an antiferromagnet in 82 of 96, made strong magnets' net moments 14% too large on average, and gave moments to 13 of 22 that have no magnetic order. Its competing phases and elements may have used any of our builds. Put on one zero, their energies agreed within 0.13 meV per atom in nine of ten, but about one magnetic run in fifty ended in another state."}, "notes": ["The moments are spins alone, and a site's is that within a sphere whose radius is about 0.4 of its atom's shortest bond.", "A label such as Mn1 counts that element's sites, in the structure's order.", "The values with spin–orbit coupling rest on a further run, with no atom moved and the spins started along c. All the others leave it out.", "The polarisation is averaged over about 0.1 eV.", "Moments that are too large can reverse the polarisation's sign, as they do in iron.", "In our tests, without rVV10, r²SCAN made most magnetic metals' net moments too large, a few by over half. A weak moment can be several times too large, and even a large one may not be real."], "caution": "Some of these results are doubtful; see the notes after them.", "structure": {"cell": {"a": 12.102, "b": 7.995, "c": 9.091, "beta": 130.74}, "sites": [["Mn", "4g", 0, 0.2668, 0], ["Mn", "4i", 0.2661, 0, 0.5118], ["Cr", "2c", 0, 0, 0.5], ["Te", "4i", 0.0308, 0, 0.8282], ["Te", "4i", 0.4472, 0, 0.168], ["Te", "8j", 0.2065, 0.2489, 0.6711]], "relaxed_in": "r²SCAN+rVV10", "starting_structure": "a calculated one, made by putting other elements into a structure from the Materials Project or the Crystallography Open Database and relaxing it with the learned potential PET-OMat"}, "values": {"magnetic_order": "ferromagnetic", "kind_of_order_is_decided_in_this_method": true, "net_moment_μB_per_formula_unit": 18.13, "magnetisation_T": 0.63, "site_moments_μB": {"Mn1": 4.0, "Mn2": 3.95, "Cr": 3.34, "Te1": -0.15, "Te2": -0.19, "Te3": -0.18}, "spin_polarisation_at_fermi_level_percent": 91, "with_spin_orbit": {"sizes_of_spin_moments_μB": {"Mn": 3.98, "Cr": 3.35, "Te": 0.17}, "net_spin_moment_μB_per_formula_unit": 18.3}, "without_it_on_the_same_k_points": {"sizes_of_spin_moments_μB": {"Mn": 3.98, "Cr": 3.34, "Te": 0.17}, "net_spin_moment_μB_per_formula_unit": 18.16}, "list_of_orders": [{"order": "parallel spins", "energy_meV_per_magnetic_atom": 0}, {"order": "Cr opposed to Mn (spins opposed in all of the Cr–Mn2 pairs at 3.15 Å, none of the Mn1–Mn1 pairs at 3.73 Å, none of the Mn1–Mn2 pairs at 3.85 Å and none of the Mn2–Mn2 pairs at 4.01 Å)", "energy_meV_per_magnetic_atom": 61}, {"order": "spins opposed in all of the Cr–Mn2 pairs at 3.15 Å, none of the Mn1–Mn1 pairs at 3.73 Å, all of the Mn1–Mn2 pairs at 3.85 Å and all of the Mn2–Mn2 pairs at 4.01 Å", "energy_meV_per_magnetic_atom": 92}]}, "ground_state": {"method": "r²SCAN+rVV10", "program": "dft", "energy_above_hull_meV_per_atom": 10}, "notes_on_the_results": {"notes": ["By their coarse meshes of k-points, the list's energies can be several meV off.", "This is the lowest state found from 23 collinear starts. The list's distances and energies, per Mn or Cr atom, are from rougher runs with fewer k-points, on the structure relaxed from parallel spins. With the two compared states relaxed and with the full k-points, the best other state lies 53 meV per Mn or Cr atom higher. The list leaves out further states, from +95 up."]}}